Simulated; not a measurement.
{"material": "amorphous Ge₃₅As₂₄Te₂₈Se₁₃", "family": "infrared chalcogenide glasses", "design": {"base": "Ge", "second": "Se", "second_percent": 13, "third": "Te", "third_percent": 28, "fourth": "As", "fourth_percent": 24}, "nominal_atomic_percent": {"As": 24.0, "Ge": 35.0, "Se": 13.0, "Te": 28.0}, "method": "A learned potential (a NEP) cooled 6 melts of about 100 atoms (starting temperature 1200 K) at 0.7 K/ps, under 0.3 GPa, and another, PET-MAD, annealed them. r²SCAN+rVV10 then relaxed each glass's atoms and volume at 0 K. The melts were cooled under a load, which was chosen to bring six trial glasses near their measured densities. So fast a quench leaves more disorder than a real glass has, and the composition may really crystallise or unmix. VASP then calculated the cells in r²SCAN+rVV10 at one k-point, without spin. A cell counts as relaxed if no force is over 0.15 eV/Å. A learned potential proposes how the ions follow a strain or a field, and directions in which it slides are pinned. That can leave one cell's modulus a fifth too high. The moduli are Voigt's averages, an upper bound. Neighbours are counted within 0.4 Å of the sum of their covalent radii but not across four-membered rings, and their means are over the atoms. The mean bond length averages each kind of bond's median. The formation energy is from the elements' crystals and molecules, whose runs had their own cutoff and k-meshes, with no correction. The electrons' responses are plain r²SCAN's. The spectrum is of independent electrons on a finer mesh, with the empty bands raised by HSE06's shift. Tauc's line is fitted where α is 100,000 to 400,000 per cm. The index is at 1550 nm, from that spectrum alone. The index leaves out the defects' absorption, below the Tauc gap or under 0.25 eV in r²SCAN. A nearly gapless cell's index can be a fifth from the others'.", "check_against_measurements": {"summary": "Against measurements on chalcogenide films and glasses, this method's mean error, and its root-mean-square error in a change, were: density 3% low and 4% (32 cases, and 1 with no value); Young's modulus 14% low and 20% (32 cases); index 7% high and 11% (18 cases); dielectric constant κ 4% high and 24% (8 cases, and 2 with no value); Tauc gap 22% low and 29% (27 cases). Over amorphous materials of all sorts, they were 1% high and 2% for 50 bond lengths, and 1% high and 13% for 53 coordination numbers. Between like materials the Tauc gap did no better than predicting no change. There were too few cases to judge dielectric constant κ. No formation energy or thermal conductivity was compared.", "properties": {"density": {"bar": "met", "least_change_taken_as_resolved": "10%"}, "Young's modulus": {"bar": "missed, with an error in a change of 20%, against a bar of 13% and 44% for predicting no change", "least_change_taken_as_resolved": "22%"}, "refractive index": {"bar": "missed, with an error in a change of 11%, against a bar of 3.5% and 22% for predicting no change", "least_change_taken_as_resolved": "13%"}, "mean bond length": {"bar": "missed, with an error in a change of 2.7% among films, against a bar of 2% and 22% for predicting no change", "least_change_taken_as_resolved": "4%"}, "mean coordination number": {"bar": "missed, with an error in a change of 13% (15% among films), against a bar of 10% and 69% for predicting no change", "least_change_taken_as_resolved": "17%"}}, "failed": {"Tauc gap, between like materials": "an error in a change of 29%, against a bar of 9% and 24% for predicting no change"}}, "remarks": ["Tauc's line is fitted to the cells' mean r²SCAN spectrum of independent electrons, raised by that much, where α is 100,000 to 400,000 cm⁻¹."], "caution": "Some of these results are doubtful; see the notes after them.", "density_g_per_cm3": {"mean": 5.095, "standard_error": 0.03, "cells": 6}, "youngs_modulus_gpa": {"mean": 27.865, "standard_error": 1.107, "cells": 6}, "refractive_index": {"mean": 4.07, "standard_error": 0.094, "cells": 4}, "static_dielectric_constant": {"mean": 20.526, "standard_error": 1.032, "cells": 3}, "tauc_gap_ev": {"mean": 0.695, "standard_error": 0.02, "cells": 4}, "mean_coordination": {"mean": 2.93, "standard_error": 0.004, "cells": 6}, "mean_bond_length_angstrom": {"mean": 2.544, "standard_error": 0.005, "cells": 6}, "formation_energy_ev_per_atom": {"mean": 0.024, "standard_error": 0.003, "cells": 6}, "reuss_lower_bound_on_youngs_modulus_gpa": 26.153, "neighbours": {"As": {"As": {"number": 1.25, "median_distance_angstrom": 2.491}, "Ge": {"number": 1.347, "median_distance_angstrom": 2.483}, "Se": {"number": 0.104, "median_distance_angstrom": 2.439}, "Te": {"number": 0.34, "median_distance_angstrom": 2.644}}, "Ge": {"As": {"number": 0.924, "median_distance_angstrom": 2.483}, "Ge": {"number": 0.61, "median_distance_angstrom": 2.515}, "Se": {"number": 0.719, "median_distance_angstrom": 2.411}, "Te": {"number": 1.486, "median_distance_angstrom": 2.653}}, "Se": {"As": {"number": 0.192, "median_distance_angstrom": 2.439}, "Ge": {"number": 1.936, "median_distance_angstrom": 2.411}}, "Te": {"As": {"number": 0.292, "median_distance_angstrom": 2.644}, "Ge": {"number": 1.857, "median_distance_angstrom": 2.653}, "Te": {"number": 0.036, "median_distance_angstrom": 2.839}}}, "spectrum": {"note": "Near and below the gap it includes the defect states that so fast a quench leaves.", "photon_energy_ev": [0.2, 0.7, 1.2, 1.7, 2.2, 2.7, 3.2, 3.7], "epsilon_2": [0.0, 2.411, 5.716, 8.397, 11.123, 12.368, 13.308, 13.487]}, "notes_on_the_results": {"remarks": ["Cell 2 gave no response to a field. Its ε∞ was very uneven or far too large, as a level in the gap can make it, and is left out.", "Cell 4's response to a field is kept, but is doubtful. Its gap in r²SCAN is under 0.25 eV on the spectrum's finer mesh, and defect levels often inflate such a cell's ε∞, which here is 14.9.", "Where a cell's gap on that mesh is over 0.25 eV, ε∞ is 12.7, 12.3.", "HSE06's highest filled and lowest empty levels at Γ, which may be a defect's, lie 0.75, 0.61, 0.91, 0.55 eV apart in the cells. It puts the six levels on each side of the gap 0.33 eV further apart, on average, than r²SCAN does.", "The cells' own indices are 4.002, 4.025, 3.918, 4.333, and those cells' mean density is 5.101 g/cm³.", "These cells' mean spectrum absorbs at the index's wavelength (α is about 30,000 cm⁻¹), so that figure is the real part."]}, "run_times": ["melt and quench on a learned NEP in LAMMPS, and an anneal on PET-MAD-S 1.6, 6 runs (100 atoms): 743 to 1,207 s each on 4 vCPUs (AMD EPYC, Intel Xeon).", "r²SCAN+rVV10 relaxation in VASP, 6 runs (100 atoms): 544 to 1,119 s each on 16 vCPUs (AMD EPYC).", "r²SCAN response to a field in VASP, 4 runs (100 atoms): 2,649 to 3,803 s each on 16 vCPUs (AMD EPYC, Intel Xeon).", "r²SCAN+rVV10 force constants in VASP, 4 runs (100 atoms): 630 to 893 s each on 16 vCPUs (AMD EPYC, Intel Xeon).", "r²SCAN+rVV10 elastic constants in VASP, 6 runs (100 atoms): 703 to 1,506 s each on 16 vCPUs (AMD EPYC, Intel Xeon).", "HSE06 levels in VASP, 4 runs (100 atoms): 219 to 943 s each on 16 vCPUs (AMD EPYC, Intel Xeon).", "r²SCAN optical spectrum in VASP, 4 runs (100 atoms): 552 to 947 s each on 16 vCPUs (AMD EPYC, Intel Xeon)."]}